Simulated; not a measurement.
{"formula": "Cs2Na2BaF7", "space_group": "C2/m", "property": "Bader charges", "method": {"name": "r²SCAN, with Bader's analysis of the density", "program": "our DFT code", "known_error": "In our tests on over 100 crystals, our DFT code's and VASP's mean charges of an element differed by 0.01 e in the median, and by about 0.3 e at most, in perchlorates, where our DFT code's match a calculation with all the electrons."}, "notes": ["Sites are numbered by element in the order of the structure's list, and are given only where an element's atoms differ by 0.05 e or more.", "A Bader charge is not an oxidation state: in a salt it's usually smaller, and in an alloy it also counts how the atoms share the space.", "Our own script averages the atoms' charges, and gives any maximum of the density on a bond between two like atoms of a non-metal or metalloid to those atoms.", "Electrons between the atoms, as in an electride, count as an atom's unless the density has a maximum there.", "The remaining notes are on the crystal's structure and ground state.", "r²SCAN can give a metal moments that are too large, or that the real one lacks, and can choose the wrong order."], "caution": "The crystal's structure or ground state is in some doubt; see the notes after the results.", "structure": {"cell": {"a": 23.583, "b": 4.457, "c": 4.183, "beta": 96.83}, "sites": [["Cs", "4i", 0.1833, 0, 0.2019], ["Na", "4i", 0.4023, 0, 0.3641], ["Ba", "2a", 0, 0, 0], ["F", "2d", 0, 0.5, 0.5], ["F", "4i", 0.0799, 0, 0.6088], ["F", "4i", 0.3088, 0, 0.2891], ["F", "4i", 0.4346, 0, 0.8782]], "relaxed_in": "r²SCAN", "starting_structure": "a calculated one from the Alexandria database"}, "values": {"mean_charges_e": {"Cs": 0.9, "Na": 0.89, "Ba": 1.73, "F": -0.76}, "charges_of_unlike_sites_e": {"F1": -0.46, "F2": -0.86, "F3": -0.87, "F4": -0.69}, "mean_basin_volumes_Å3": {"Cs": 35.2, "Na": 7.6, "Ba": 22.8, "F": 15.6}}, "ground_state": {"method": "r²SCAN", "program": "our DFT code", "energy_above_hull_meV_per_atom": 39, "magnetic_order": "ferromagnetic", "kind_of_order_is_decided_in_this_method": false}, "notes_on_the_results": {"notes": ["The remaining notes are on the crystal's structure and ground state.", "The crystal's relaxation began in space group I4/mmm with 12 atoms in the primitive cell, and didn't keep that symmetry.", "The magnetic order is undecided, since the lowest states are too close to rank with confidence.", "The ground state's Fermi level lies about 0.1 eV below a gap of about 6.8 eV, with 1 hole between them for every 12 atoms. The crystal's carriers and moments are those of holes in its anions' p bands. A functional without exact exchange spreads such holes too far, and so can a hybrid on the same symmetric structure. A real crystal would probably trap them, on single anions or in bonds between two, and not be a magnetic metal."]}, "run_times": {"this_property": ["Our DFT code, r²SCAN single point with Bader charges (24 atoms, 288 k-points, spin-polarised): 3.3 min on 16 vCPUs (Intel Xeon)."]}}